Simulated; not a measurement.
{"formula": "Fe2Pt", "space_group": "Immm", "property": "optical response and colour of a metal", "method": {"name": "r²SCAN", "program": "dft", "known_error": "In our tests on 21 metals, its reflectance near 633 nm missed the measured one by 4 percentage points in the median, but by 19 to 28 in copper, TiN and AuAl₂, and in an earlier test by 38 in VN."}, "notes": ["The spectrum is that of independent particles, without local fields or spin–orbit coupling. The free electrons' damping isn't calculated, but taken as 0.1 eV. The transitions between bands are smeared by 0.1 eV, and their lifetimes, which would smooth peaks and dips, are left out.", "A reflectance is a flat surface's at normal incidence, and the colour is that of its mirror reflection in daylight. They and ε are means over polarisations. The film is free-standing and has that mean ε, and the sunlight is AM1.5G. The sphere is far smaller than the wavelength, and a value for a range is a mean over photon energy.", "These are the figures of the magnetic order that is given, and can change much with that order. The plasma energy and colour can be far off if the moments are false.", "The lowest plasmon is taken as the first energy at which ε₁ rises through zero with an ε₂ under 2, or under 5 if that zero is sharp. The strongest peak of energy loss can lie far higher. Over 8 eV ε₁ often grazes zero, so the plasmon can be many eV wide, and another zero could have counted. Its energy hasn't been tested against measurement.", "The remaining notes are on the crystal's structure and ground state.", "r²SCAN puts the magnetic metals Cr, Fe and Co too low in energy beside many of their compounds, so one that has been made can seem unstable, most of all where that element is among its competing phases.", "r²SCAN can give a metal moments that are too large, or that the real one lacks, and can choose the wrong order."], "structure": {"cell": {"a": 2.753, "b": 3.356, "c": 8.675}, "sites": [["Fe", "4i", 0, 0, 0.3275], ["Pt", "2a", 0, 0, 0]], "relaxed_in": "r²SCAN", "starting_structure": "a calculated one from the Alexandria database"}, "values": {"unscreened_plasma_energy_of_free_electrons_eV": 6.3, "least_unscreened_plasma_energy_over_polarisations_eV": 6.2, "polarisation_of_plasmon_and_onset": "none, as they are those of the mean ε", "lowest_plasmon_eV": 21.97, "interband_onset_eV": null, "reflectance_percent": {"450 nm": 56, "550 nm": 59, "633 nm": 61, "650 nm": 61}, "permittivity_at_633_nm": {"ε1": -4.3, "ε2": 24}, "interband_ε2": {"0.5 eV": 41, "0.75 eV": 33, "1 eV": 26, "1.25 eV": 27, "1.5 eV": 26, "2 eV": 23, "3 eV": 15, "5 eV": 6.9}, "plasmonic_quality_−ε1/ε2_at_633_nm": 0.18, "colour_CIELAB": {"L*": 81, "a*": 0, "b*": 3, "C*": 3}, "sunlight_absorbed_by_an_opaque_piece_percent": 36, "daylight_through_a_10_nm_film_percent": 20, "width_of_hyperbolic_range_eV": 0.0, "absorption_of_a_small_sphere_in_water_um2_per_um3": {"400 to 700 nm": 14, "700 to 1350 nm": 4.9}, "mean_interband_ε2_from_800_to_2500_nm": 30}, "ground_state": {"method": "r²SCAN", "program": "dft", "energy_above_hull_meV_per_atom": 32, "magnetic_order": "ferromagnetic"}, "notes_on_the_results": {"notes": ["The free electrons' plasma energy is 6.30 eV (6.2 along a, 6.4 along b and 6.3 along c). The mean ε₁ first rises through zero at 7.67 eV, but with an ε₂ of 3.3 that is too damped to count as a plasmon. With such a loss a zero counts only if its width is under a fifth of its energy, and this one's width is 2.13 eV. The lowest zero that is sharp, or has little loss, is the plasmon at 21.97 eV.", "The mean ε₂ of the transitions between bands is already over 1 at 0.3 eV, the lowest energy that is looked at, so no onset is given. A clear window, in which it stays under 1 just above the plasmon, is looked for only where the plasmon lies under 5 eV.", "At 633 nm, depending on the polarisation, it reflects 63% along a, 63% along b and 56% along c, a contrast of 6 points by the unrounded values.", "The absorption of a small sphere of it in water has no strong, clear peak between 0.5 and 5 eV, but rises to 74 μm² per μm³ by 5 eV. The sphere's plasmon needs ε₁ near −3.5 and a small ε₂.", "From 1.16 eV to 1.81 eV, ε₁ is negative for one polarisation and positive for another, and that is the widest of several such stretches. But to count as hyperbolic it has to be larger in size than ε₂ in both, and no such range is 0.05 eV wide. Within that stretch it comes nearest at 1.40 eV, where ε is 6.1 + 31i along a, −20 + 30i along b and −6.0 + 23i along c."]}, "run_times": {"this_property": ["r²SCAN single point with independent-particle optics (3 atoms, 5,400 k-points, 2,700-point k-mesh for the optics, 59 bands, k·p interpolation between the k-points, spin-polarised): 58 s on 16 vCPUs (AMD EPYC)."]}}